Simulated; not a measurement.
{"formula": "Ti3Sb2", "space_group": "Pnma", "property": "Mössbauer parameters", "of": {"nucleus": "121Sb"}, "method": {"name": "r²SCAN", "program": "dft", "known_error": "In our tests its isomer shifts missed 16 measured ones by 0.5 mm/s on average, and its quadrupole couplings missed 83 measured ones of various elements, three of them Sb's, by 10% in the median."}, "notes": ["The parameters are for atoms at rest. Velocities are for the γ ray of 37.13 keV. The coupling is eQVzz, for the ground level's tabulated quadrupole moment Q of −543 mb (Stone, IAEA, INDC(NDS)-0833, 2021). A site's number counts its element's sites in the structure's order.", "The hyperfine field rests on the calculated magnetic order, leaves out its orbital and dipolar parts, and isn't given as a value. At Sb in Pd₂MnSb it was 15% too large (Phys. Rev. C 13, OSTI 7362589).", "The isomer shift is against InSb, from the density at the nucleus by a straight line that is fitted to the measured shifts of 16 sites. In our tests that line put InSb itself at +0.47 mm/s, and not at zero. How well it ranks similar crystals hasn't been tested.", "Spin–orbit coupling is left out, which can move the gradients at and beside Sb. In our tests it moved some heavy elements' by next to nothing, and Bi's in Bi₂Se₃ by over half.", "The gradients are those of the magnetic state, whose order, uneven filling of the orbitals or slight distortion can give a site a gradient or an asymmetry that the structure's symmetry forbids.", "The remaining notes are on the crystal's structure and ground state.", "r²SCAN can give a metal moments that are too large, or that the real one lacks, and can choose the wrong order."], "structure": {"cell": {"a": 10.712, "b": 3.841, "c": 9.757}, "sites": [["Ti", "4c", 0.0414, 0.25, 0.1189], ["Ti", "4c", 0.2116, 0.25, 0.7856], ["Ti", "4c", 0.3632, 0.25, 0.0876], ["Sb", "4c", 0.3045, 0.25, 0.4948], ["Sb", "4c", 0.4669, 0.25, 0.8258]], "relaxed_in": "r²SCAN", "starting_structure": "a guess, made by putting other elements into a known structure and scaling its cell"}, "values": {"sites": {"Sb1": {"isomer_shift_mm_per_s": 1.86, "quadrupole_coupling_mm_per_s": -3.38, "Vzz_1e21_V_per_m2": 7.71, "asymmetry": 0.04, "Vzz_axis": "along c", "contact_hyperfine_field_T": null}, "Sb2": {"isomer_shift_mm_per_s": 1.58, "quadrupole_coupling_mm_per_s": 0.6, "Vzz_1e21_V_per_m2": -1.38, "asymmetry": 0.42, "Vzz_axis": "at 37° to its shortest bond (to Ti)", "contact_hyperfine_field_T": null}}, "mean_isomer_shift_mm_per_s": 1.72}, "ground_state": {"method": "r²SCAN", "program": "dft", "energy_above_hull_meV_per_atom": 28, "magnetic_order": "antiferromagnetic"}, "notes_on_the_results": {"notes": ["At Sb1 the calculation gives a contact hyperfine field of size 2.7 T.", "At Sb2 the calculation gives a contact hyperfine field of size 2.4 T.", "By Löwdin's projections, Sb1's valence shell holds 1.55 s and 3.87 p electrons, of which the p orbital along the axis of Vzz holds 1.27 electrons, and the two across it 1.30 each on average; Sb2's valence shell holds 1.57 s and 3.89 p electrons, of which the p orbital along the axis of Vzz holds 1.30 electrons, and the two across it 1.29 each on average. These counts move charge from anions to cations, so they compare only between sites with like neighbours, and to about 0.03 electron. In our tests an imbalance of under 0.2 electron followed the gradient poorly. In a few test crystals an s electron was worth about −19 mm/s of shift, and a p electron +1."]}, "run_times": {"this_property": ["r²SCAN single point with electric field gradients, 2 runs (20 atoms, spin-polarised): 3.2 min (240 k-points) and 7.2 min (480 k-points) on 16 vCPUs (Intel Xeon).", "r²SCAN single point (20 atoms, 240 k-points, spin-polarised): 5.2 min on 16 vCPUs (Intel Xeon).", "Together these used 4.2 vCPU-hours."]}}